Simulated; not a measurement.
{"formula": "La3Ag2Ga", "space_group": "P4/mmm", "property": "orbital make-up of the electronic states", "method": {"name": "r²SCAN, with Löwdin's projections of the states", "program": "our DFT code", "known_error": "In our tests on 61 crystals, our DFT code and VASP agreed within 0.05 eV on a centre and 1 point on a share nine times in ten, but another choice of orbitals often changes a share by 10 to 60% of itself, and typically moves a centre by 0.1 eV, or by 0.3 for an early metal's d and 0.7 for a metal's p."}, "notes": ["Our DFT code projects the states on free atoms' orbitals, made orthogonal by Löwdin's method, and our own script averages over energy, so counts and shares are approximate.", "A shell's centre is the mean energy of the middle 80% of its filled states, over all its element's atoms, and its marks are the means around their 10% and 90% points. Its count includes its share of the bonds, so a formally empty shell has one too.", "Energies are from the Fermi level, and states are counted down to −12 eV, or −17 for La 5d, Ga 4s and Ga 4p. A shell may have gaps between its marks, so its centre is a mean and needn't be a level. Weight in a distant band can pull a mark far out, and the centre too.", "Densities of states are of both spins, and are converged to about 5%, except beside narrow peaks and in dips. Those at the Fermi level are averaged over about 0.1 eV, so beside a steep edge they take in its tail.", "The rest of the states lies in shells that aren't named, such as most elements' outer s, or in no orbital, as between the atoms. Most metals' empty p shells aren't projected on, so their neighbours' counts and shares take in part of that weight.", "The d shell of La is wide enough to take in part of the neighbours' states, so its weight in the filled states and at the Fermi level can be too high.", "The f shell of La is empty in the free atom, so its count is mixed in from other states, and its weight in the filled states and at the Fermi level depends much on the projection."], "caution": "The crystal's structure or ground state is in some doubt; see the notes after the results.", "structure": {"cell": {"a": 3.793, "c": 11.445}, "sites": [["La", "1a", 0, 0, 0], ["La", "2g", 0, 0, 0.3391], ["Ag", "2h", 0.5, 0.5, 0.1659], ["Ga", "1d", 0.5, 0.5, 0.5]], "relaxed_in": "r²SCAN", "starting_structure": "a calculated one from the Alexandria database"}, "values": {"filled_shells": {"La 5d": {"electrons_per_atom": 2.2, "centre_eV": -1.79, "lower_mark_eV": -5.2, "upper_mark_eV": -0.2}, "La 4f": {"electrons_per_atom": 0.1, "centre_eV": -1.36, "lower_mark_eV": -5.0, "upper_mark_eV": -0.2}, "Ag 4d": {"electrons_per_atom": 9.7, "centre_eV": -5.08, "lower_mark_eV": -5.3, "upper_mark_eV": -4.8}, "Ga 4s": {"electrons_per_atom": 1.2, "centre_eV": -5.96, "lower_mark_eV": -6.7, "upper_mark_eV": -4.1}, "Ga 4p": {"electrons_per_atom": 2.0, "centre_eV": -1.45, "lower_mark_eV": -3.2, "upper_mark_eV": -0.5}}, "states_at_the_fermi_level_per_eV_per_atom": 0.8, "mean_states_per_eV_per_atom_in_ranges_from_the_fermi_level": {"−1.5 to 0 eV": 0.7, "−0.3 to 0 eV": 0.72, "0 to 0.3 eV": 0.91, "0 to 1.5 eV": 1.26}, "shares_at_the_fermi_level_percent": {"La 5d": 69, "Ga 4p": 7, "La 4f": 7, "Ag 4d": 3, "Ga 4s": 1, "the rest": 13}, "states_at_the_fermi_level_per_eV_per_atom_of_its_element": {"La 5d": 1.09, "La 4f": 0.11, "Ag 4d": 0.074, "Ga 4s": 0.039, "Ga 4p": 0.34}}, "ground_state": {"method": "r²SCAN", "program": "our DFT code", "energy_above_hull_meV_per_atom": 20, "magnetic_order": "ferromagnetic", "kind_of_order_is_decided_in_this_method": false}, "notes_on_the_results": {"notes": ["Within 1.5 eV of the Fermi level the density of states, per eV and atom and averaged over about 0.1 eV, is highest (2.18) at the upper end of that range. Within 1.5 eV of the Fermi level it is lowest (0.39) at the lower end of that range.", "The remaining notes are on the crystal's structure and ground state.", "The magnetic order is undecided, since the lowest states are too close to rank with confidence. DFT often gives a metal weak moments that the real one lacks, so this one's may not be real."]}, "run_times": {"this_property": ["Our DFT code, r²SCAN single point with density of states, 2 runs (6 atoms, 1,734-point k-mesh for the density of states, spin-polarised): 24 s (243 k-points) and 45 s (980 k-points) on 16 vCPUs (AMD EPYC)."]}}